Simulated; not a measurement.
{"formula": "Fe3Se4", "space_group": "I4_1", "property": "effective masses", "method": {"name": "r²SCAN without spin–orbit coupling or phonons, as the bare bands' conductivity masses, averaged over each edge's carriers at 300 K", "program": "The DFT code and BoltzTraP2 26.3.1"}, "notes": ["A carrier's mass is the harmonic mean over directions.", "The distance to the next band is the least at one k-point, among the states within 0.1 eV of the edge.", "The moments are held in their order, which a real crystal may have lost at 300 K. Another order, even of nearly the same energy, can halve or double a heavy mass.", "Coordinates of k are in the reciprocal axes of the conventional cell.", "The remaining notes are on the crystal's structure and ground state.", "A non-collinear magnetic order, of which none was calculated, may be lower.", "r²SCAN's large moments can open a gap in a chalcogenide or pnictide of Fe, Co or Ni that is really a metal, as FeSe is, though a real gap may also be over twice as wide.", "r²SCAN can choose the wrong magnetic order, or give one to a crystal that really has none."], "caution": "Some of these results are doubtful; see the notes after them.", "values": {"electron_mass_mₑ": 3.2, "electron_masses_by_direction_mₑ": {"in the ab plane": 2.8, "along c": 4.5}, "electron_density_of_states_mass_mₑ": 3.4, "effective_density_of_conduction_states_at_300_K_per_cm3": 1.6e+20, "conduction_bottom_at": "Γ", "distance_to_the_next_conduction_band_of_its_spin_eV": 0.37, "hole_mass_mₑ": 3.5, "hole_masses_by_direction_mₑ": {"in the ab plane": 3.0, "along c": 5.3}, "hole_density_of_states_mass_mₑ": 3.8, "effective_density_of_valence_states_at_300_K_per_cm3": 1.9e+20, "valence_top_at": "zone-boundary point k = (0.5, 0.5, 0)", "distance_to_the_next_valence_band_of_its_spin_eV": 0.09}, "structure": {"cell": {"a": 8.859, "c": 9.265}, "sites": [["Fe", "4a", 0, 0, 0], ["Fe", "8b", 0.1253, 0.2467, 0.1483], ["Se", "8b", 0.0031, 0.258, 0.3744], ["Se", "8b", 0.0206, 0.2621, 0.9151]], "relaxed_in": "r²SCAN", "starting_structure": "a calculated one from the Open Quantum Materials Database"}, "ground_state": {"method": "r²SCAN", "program": "dft", "energy_above_hull_meV_per_atom": 112, "magnetic_order": "antiferromagnetic"}, "notes_on_the_results": {"notes": ["The gap of these bands, 0.37 eV, is well under HSE06's, 1.06, but HSE06 can overstate the gaps of such compounds, so either may be the nearer.", "The real crystal may be a metal, without these band edges.", "The remaining notes are on the crystal's structure and ground state.", "The crystal's relaxation began in space group I2_12_12_1 with 14 atoms in the primitive cell, and didn't keep that symmetry.", "Another structure of this formula, one built by analogy with a form of Co₃Se₄, in space group Fd-3m, lies 55 meV per atom below the crystal.", "Another structure of this formula, a measured one (COD 1527086) in space group C2/m, lies 16 meV per atom below the crystal."], "on_the_method": {"known_error": "We have no test on magnets or on bands as narrow as its electrons' and holes', whose masses depend strongly on the functional, and whose real carriers often hop as small polarons."}}, "run_times": {"this_property": ["r²SCAN single point with band energies, 5 runs (14 atoms, 105 k-points, spin-polarised): from 72 s (bands at 55 k-points) to 3.3 min (bands at 291 k-points) on 16 vCPUs, summing to 12 min.", "BoltzTraP2, band interpolation and Boltzmann transport (14 atoms, 12 bands, 565 irreducible k-points): 8 s on 4 vCPUs (AMD EPYC).", "Together these used 3.2 vCPU-hours."]}}